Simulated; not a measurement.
{"material": "amorphous C₅₈H₄₂ at 1.698 g/cm³", "family": "covalent amorphous films", "design": {"base": "C", "second": "H", "second_percent": 42, "third": null, "third_percent": 0, "fourth": null, "fourth_percent": 0, "packing": 69}, "nominal_atomic_percent": {"C": 58.0, "H": 42.0}, "method": "One cell of this glass, which learned potentials quenched from the melt and DFT then relaxed. One cell's values scatter about the glass's. Springs hindered gas molecules from forming while it was hot, and where there is Si they also hinder any O from bonding to C or H. The density is an input. So fast a quench leaves far more dangling bonds than a real film has, and the composition may really crystallise or unmix. VASP then calculated the cells in r²SCAN+rVV10 at one k-point, without spin. A cell counts as relaxed if no force is over 0.15 eV/Å. A learned potential proposes how the ions follow a strain or a field, and directions in which it slides are pinned. That can leave one cell's modulus a fifth too high. The moduli are Voigt's averages, an upper bound. Neighbours are counted within 0.4 Å of the sum of their covalent radii but not across four-membered rings, and their means are over the atoms other than hydrogen. The mean bond length averages each kind of bond's median, and leaves out bonds to hydrogen. The formation energy is from the elements' crystals and molecules, whose runs had their own cutoff and k-meshes, with no correction. The electrons' responses are plain r²SCAN's. The spectrum is of independent electrons on a finer mesh, with the empty bands raised by HSE06's shift. The index is at 633 nm, from ε∞ in a finite field, with that spectrum's dispersion. A defect's absorption can pull a cell's index below √ε∞.", "check_against_measurements": {"summary": "Against measurements on deposited films, at their measured densities, this method's mean error, and its root-mean-square error in a change, were: Young's modulus 15% high and 31% (9 cases, and 4 with no value); index 31% high and 76% (10 cases, and 7 with no value); dielectric constant κ 4% low and 23% (13 cases, and 1 with no value). Over amorphous materials of all sorts, they were 1% high and 2% for 50 bond lengths, and 1% high and 13% for 53 coordination numbers. The index did no better than predicting no change. No formation energy or thermal conductivity was compared.", "properties": {"Young's modulus": {"bar": "missed, with an error in a change of 31%, against a bar of 22% and 143% for predicting no change", "least_change_taken_as_resolved": "37%"}, "dielectric constant κ": {"bar": "missed, with an error in a change of 23%, against a bar of 15% and 40% for predicting no change", "least_change_taken_as_resolved": "27%"}, "mean bond length": {"bar": "missed, with an error in a change of 2.7% among films, against a bar of 2% and 22% for predicting no change", "least_change_taken_as_resolved": "4%"}, "mean coordination number": {"bar": "missed, with an error in a change of 13% (15% among films), against a bar of 10% and 69% for predicting no change", "least_change_taken_as_resolved": "17%"}}, "failed": {"refractive index": "an error in a change of 76%, against a bar of 3.5% and 18% for predicting no change"}}, "atoms_in_the_cell": {"C": 83, "H": 60}, "density_g_per_cm3": 1.698, "youngs_modulus_gpa": 91.651, "mean_coordination": 3.277, "mean_bond_length_angstrom": 1.438, "formation_energy_ev_per_atom": 0.131, "pressure_gpa": 3.883, "bulk_modulus_gpa": 69.997, "shear_modulus_gpa": 35.751, "hse06_gap_between_levels_at_gamma_ev": 0.286, "failures": ["It gave no response to a field. Its gap in r²SCAN is under 0.25 eV, which is too narrow for a finite field."], "structure_from_the_learned_potential": {"cubic_cell_side_angstrom": 10.112, "positions_angstrom": {"C": [[6.891, 2.307, 0.386], [1.083, 4.993, 2.277], [1.672, 0.424, 9.855], [5.001, 2.036, 3.827], [7.107, 9.571, 5.405], [2.599, 6.639, 3.204], [9.081, 8.66, 8.438], [9.46, 3.477, 5.553], [0.723, 9.054, 5.198], [0.941, 2.605, 8.947], [0.338, 0.632, 7.697], [7.313, 2.611, 9.193], [0.689, 0.153, 0.838], [2.678, 6.142, 8.94], [0.342, 7.148, 6.463], [9.518, 4.815, 4.84], [0.267, 0.27, 3.19], [3.015, 0.235, 10.019], [5.606, 5.582, 1.899], [3.857, 1.367, 4.192], [8.121, 6.455, 9.246], [7.482, 8.322, 3.109], [3.72, 5.532, 5.637], [8.16, 8.382, 0.639], [8.35, 4.91, 9.215], [9.704, 1.317, 2.607], [7.663, 8.993, 1.858], [4.075, 0.296, 8.929], [9.395, 2.368, 4.706], [3.599, 5.18, 9.021], [7.18, 0.204, 1.791], [9.176, 2.407, 3.335], [7.147, 0.937, 0.626], [6.536, 8.924, 4.135], [3.468, 0.143, 1.268], [3.916, 9.43, 7.749], [0.466, 4.505, 0.041], [0.205, 5.271, 1.175], [8.532, 7.02, 0.487], [9.418, 6.612, 7.178], [7.734, 0.379, 9.529], [4.998, 6.336, 5.446], [2.971, 0.475, 3.651], [6.101, 5.966, 6.405], [3.352, 6.46, 2.123], [9.188, 6.177, 1.443], [1.309, 6.276, 5.805], [6.214, 9.4, 6.639], [5.715, 2.653, 4.874], [0.109, 3.402, 8.114], [4.799, 9.995, 6.614], [9.982, 1.393, 1.181], [4.959, 7.645, 0.6], [1.197, 9.719, 2.181], [4.815, 1.375, 6.921], [7.761, 1.427, 8.584], [1.972, 3.978, 2.256], [3.545, 3.912, 8.355], [9.83, 4.618, 8.898], [7.941, 7.059, 3.452], [10.001, 9.324, 7.576], [8.751, 3.63, 2.773], [0.426, 8.574, 6.475], [10.102, 1.511, 6.66], [9.925, 2.954, 6.827], [7.337, 3.974, 8.546], [8.708, 6.092, 2.785], [1.237, 5.991, 3.379], [5.487, 2.427, 6.215], [9.833, 1.181, 5.339], [1.313, 3.406, 10.095], [0.911, 5.309, 4.745], [2.646, 0.05, 2.361], [2.609, 6.398, 6.114], [0.213, 0.09, 4.605], [4.238, 2.86, 8.823], [4.764, 6.87, 1.905], [8.914, 4.797, 3.461], [8.816, 7.293, 8.21], [2.289, 3.188, 1.065], [8.293, 9.213, 9.559], [1.057, 1.192, 8.761], [4.328, 1.587, 8.19]], "H": [[7.562, 3.855, 7.488], [8.086, 1.365, 7.565], [1.161, 8.625, 2.189], [3.582, 1.574, 5.217], [6.469, 4.966, 6.199], [7.321, 0.513, 5.231], [5.351, 6.218, 4.426], [1.526, 4.411, 4.812], [4.746, 7.388, 5.567], [10.105, 9.531, 0.435], [8.222, 4.648, 0.153], [6.105, 8.337, 6.845], [2.966, 5.858, 1.317], [1.813, 6.01, 8.321], [5.089, 7.505, 2.726], [5.943, 8.085, 4.468], [5.898, 3.162, 6.883], [3.92, 4.75, 6.365], [5.335, 2.116, 2.802], [9.146, 1.552, 0.524], [6.894, 0.684, 2.712], [6.348, 4.425, 8.629], [2.47, 2.146, 1.307], [3.276, 3.543, 0.736], [5.739, 5.99, 7.433], [2.75, 7.07, 9.484], [3.458, 5.006, 4.722], [1.16, 8.336, 4.523], [4.064, 8.197, 0.346], [2.899, 7.205, 6.773], [0.135, 5.503, 8.427], [2.869, 9.431, 7.437], [4.344, 9.761, 5.653], [8.065, 9.105, 5.638], [0.503, 6.791, 3.274], [5.681, 5.124, 2.885], [8.968, 5.599, 5.343], [9.122, 5.594, 7.029], [8.428, 3.655, 1.745], [7.606, 6.735, 4.428], [6.465, 3.391, 4.615], [2.633, 3.838, 3.101], [2.274, 0.179, 4.405], [2.946, 7.307, 3.983], [5.825, 9.597, 3.661], [4.526, 0.305, 1.443], [5.023, 0.061, 9.435], [6.735, 9.802, 7.499], [2.865, 3.772, 7.526], [5.196, 6.994, 9.875], [7.037, 6.629, 9.207], [6.503, 3.012, 1.105], [4.195, 8.412, 8.017], [6.948, 6.647, 6.344], [5.767, 8.361, 0.686], [5.144, 4.837, 1.25], [4.445, 5.308, 9.68], [0.438, 2.299, 1.076], [4.728, 2.945, 9.788], [6.612, 5.772, 1.537]]}}, "structure_relaxed_by_dft": {"cubic_cell_side_angstrom": 10.112, "positions_angstrom": {"C": [[6.85, 2.292, 0.364], [1.095, 5.018, 2.28], [1.73, 0.424, 9.866], [5.103, 2.134, 3.846], [7.114, 9.598, 5.389], [2.629, 6.667, 3.203], [9.07, 8.659, 8.418], [9.473, 3.487, 5.552], [0.847, 9.077, 5.218], [0.954, 2.6, 8.962], [0.386, 0.634, 7.71], [7.312, 2.608, 9.164], [0.751, 0.081, 0.832], [2.587, 6.142, 9.01], [0.343, 7.159, 6.446], [9.512, 4.827, 4.831], [0.36, 0.261, 3.198], [3.075, 0.218, 10.021], [5.648, 5.576, 1.901], [3.899, 1.532, 4.173], [8.136, 6.456, 9.238], [7.478, 8.334, 3.111], [3.725, 5.519, 5.648], [8.148, 8.389, 0.626], [8.355, 4.914, 9.214], [9.782, 1.29, 2.598], [7.613, 9.003, 1.848], [4.119, 0.297, 8.915], [9.487, 2.388, 4.695], [3.474, 5.144, 9.117], [7.05, 0.17, 1.757], [9.273, 2.41, 3.308], [7.059, 0.925, 0.591], [6.526, 8.921, 4.144], [3.549, 0.136, 1.264], [3.917, 9.463, 7.712], [0.467, 4.506, 0.049], [0.2, 5.28, 1.175], [8.543, 7.033, 0.484], [9.416, 6.61, 7.156], [7.688, 0.366, 9.495], [4.975, 6.365, 5.422], [2.994, 0.662, 3.614], [6.098, 6.031, 6.379], [3.4, 6.446, 2.14], [9.188, 6.181, 1.439], [1.31, 6.279, 5.79], [6.203, 9.445, 6.609], [5.808, 2.709, 4.911], [0.114, 3.403, 8.127], [4.785, 10.049, 6.573], [9.886, 1.214, 1.147], [4.949, 7.589, 0.534], [1.294, 9.7, 2.197], [4.801, 1.427, 6.91], [7.771, 1.435, 8.562], [1.939, 3.971, 2.292], [3.501, 3.918, 8.38], [9.837, 4.615, 8.907], [7.992, 7.099, 3.485], [10.024, 9.325, 7.577], [8.813, 3.614, 2.739], [0.474, 8.576, 6.496], [0.038, 1.526, 6.669], [9.943, 2.967, 6.835], [7.341, 3.981, 8.53], [8.704, 6.102, 2.795], [1.258, 6.02, 3.373], [5.481, 2.489, 6.245], [9.912, 1.195, 5.342], [1.273, 3.369, 0.022], [0.91, 5.317, 4.728], [2.732, 0.07, 2.366], [2.608, 6.386, 6.121], [0.303, 0.086, 4.615], [4.206, 2.86, 8.85], [4.805, 6.867, 1.881], [8.907, 4.798, 3.439], [8.806, 7.297, 8.183], [2.119, 3.03, 1.18], [8.245, 9.199, 9.528], [1.107, 1.183, 8.765], [4.34, 1.605, 8.205]], "H": [[7.567, 3.874, 7.467], [8.097, 1.364, 7.541], [1.282, 8.603, 2.228], [3.575, 1.802, 5.174], [6.476, 5.027, 6.184], [7.349, 0.535, 5.191], [5.314, 6.252, 4.393], [1.515, 4.412, 4.797], [4.691, 7.414, 5.542], [0.175, 9.364, 0.406], [8.214, 4.654, 0.153], [6.083, 8.379, 6.81], [3.03, 5.77, 1.384], [1.796, 6.105, 8.283], [5.14, 7.544, 2.668], [5.966, 8.071, 4.507], [5.812, 3.255, 6.931], [3.965, 4.771, 6.404], [5.462, 2.219, 2.824], [8.936, 1.021, 0.698], [6.698, 0.635, 2.665], [6.347, 4.436, 8.625], [1.952, 2.009, 1.526], [3.187, 2.992, 0.912], [5.738, 6.066, 7.413], [2.621, 7.019, 9.644], [3.465, 4.96, 4.75], [1.316, 8.362, 4.557], [4.061, 8.172, 0.313], [2.899, 7.182, 6.799], [0.153, 5.492, 8.431], [2.86, 9.481, 7.429], [4.322, 9.836, 5.603], [8.067, 9.115, 5.637], [0.529, 6.831, 3.264], [5.817, 5.194, 2.91], [8.968, 5.619, 5.332], [9.158, 5.577, 7.025], [8.495, 3.615, 1.705], [7.672, 6.785, 4.473], [6.609, 3.417, 4.696], [2.63, 3.852, 3.121], [2.21, 0.504, 4.325], [2.956, 7.375, 3.962], [5.776, 9.563, 3.682], [4.606, 0.351, 1.415], [5.083, 0.046, 9.387], [6.711, 9.841, 7.482], [2.876, 3.793, 7.502], [5.098, 6.895, 9.817], [7.049, 6.628, 9.221], [6.473, 3.003, 1.088], [4.192, 8.431, 7.955], [6.941, 6.72, 6.303], [5.793, 8.274, 0.546], [5.127, 4.781, 1.356], [4.237, 5.203, 9.884], [0.021, 2.175, 0.739], [4.635, 2.931, 9.848], [6.62, 5.725, 1.432]]}}, "run_times": ["melt and quenches on learned NEPs in LAMMPS, and an anneal on PET-MAD-S 1.6, 6 runs (142 to 143 atoms): 7,592 to 14,676 s each on 4 vCPUs (AMD EPYC).", "r²SCAN+rVV10 relaxation in VASP, 6 runs (142 to 143 atoms): 475 to 2,748 s each on 16 vCPUs (AMD EPYC).", "r²SCAN response to a field in VASP, 2 runs (143 atoms): 2,166 to 2,307 s each on 16 vCPUs (AMD EPYC).", "r²SCAN+rVV10 force constants in VASP, 2 runs (143 atoms): 531 to 1,433 s each on 16 vCPUs (AMD EPYC).", "r²SCAN+rVV10 elastic constants in VASP, 6 runs (142 to 143 atoms): 767 to 1,698 s each on 16 vCPUs (AMD EPYC, Intel Xeon).", "HSE06 levels in VASP, 4 runs (143 atoms): 94 to 474 s each on 16 vCPUs (AMD EPYC).", "r²SCAN optical spectrum in VASP, 4 runs (143 atoms): 269 to 478 s each on 16 vCPUs (AMD EPYC, Intel Xeon).", "r²SCAN response to a field in VASP, with no result, 2 runs: 68 to 83 s each on 16 vCPUs (AMD EPYC)."]}